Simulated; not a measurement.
{"material": "amorphous As₃₅Te₆₅", "family": "selector and phase-change alloys", "design": {"base": "Te", "second": "As", "second_percent": 35, "third": null, "third_percent": 0, "fourth": null, "fourth_percent": 0}, "nominal_atomic_percent": {"As": 35.0, "Te": 65.0}, "method": "One cell of this glass. A learned potential (a NEP) made a melt of about 99 atoms at 1400 K. The DFT code then cooled it on r²SCAN+rVV10's own forces, from 1200 to 300 K at 14 K/ps under 0.3 GPa, at Γ, with large-core PAW datasets, a cutoff of 300 eV, a smearing of 0.15 eV, steps of 12 fs and a loose convergence of the electrons. It then relaxed the atoms and the volume at 0 K, with its usual datasets. One cell's values scatter about the glass's. The load was chosen to bring six trial glasses near their measured densities when a learned potential cooled them. So fast a quench leaves more disorder than a real glass has, and the composition may really crystallise or unmix. The DFT code calculated the cells in r²SCAN+rVV10 at Γ, without spin. A cell counts as relaxed if no force is over 0.15 eV/Å. A learned potential proposes how the ions follow a strain or a field, and directions in which it slides are pinned. That can leave one cell's modulus a fifth too high. The moduli are Voigt's averages, an upper bound. Neighbours are counted within 0.4 Å of the sum of their covalent radii but not across four-membered rings, and their means are over the atoms. The mean bond length averages each kind of bond's median. The formation energy is from the elements' crystals, in the same build and at the same cutoff but on their own k-meshes, with no correction. The electrons' responses are plain r²SCAN's. ε∞ and the Born charges are by perturbation theory, on a shifted 2×2×2 mesh. The spectrum is the DFT code's, of independent electrons on a 2×2×2 mesh, with the empty bands raised by HSE06's shift. Tauc's line is fitted where α is 100,000 to 400,000 per cm. The index is at 1550 nm, from that spectrum alone. The index leaves out the defects' absorption, below the Tauc gap or under 0.25 eV in r²SCAN. From that cut up to the foot of the range of Tauc's fit, or to 0.2 eV above the cut if that is higher, ε₂ is capped by a curve of Tauc's form, (1 − cut/E)², which is scaled to meet the spectrum there, so that ε₂ falls to zero with no step. That shape is a choice. The cut, and the share of ε₂ that the cap keeps, are the whole glass's. A nearly gapless cell's index can be a fifth from the others'. In plain r²SCAN this cell's gap is 0.67 eV at Γ, but 0.45 eV on the spectrum's mesh, so a gap at Γ overstates its band gap.", "check_against_measurements": "None of these values has been checked against measurements.", "atoms_in_the_cell": {"As": 34, "Te": 64}, "density_g_per_cm3": 5.341, "youngs_modulus_gpa": null, "mean_coordination": 2.388, "mean_bond_length_angstrom": 2.667, "formation_energy_ev_per_atom": 0.114, "static_dielectric_constant": 21.275, "refractive_index": 4.096, "tauc_gap_ev": 0.815, "bulk_modulus_gpa": null, "shear_modulus_gpa": null, "electronic_dielectric_constant": 15.244, "hse06_gap_between_levels_at_gamma_ev": 0.929, "failures": [], "structure_relaxed_by_dft": {"cubic_cell_side_angstrom": 14.934, "positions_angstrom": {"As": [[12.797, 5.604, 12.419], [12.307, 4.543, 10.228], [7.876, 3.757, 13.955], [11.631, 0.945, 1.461], [3.677, 2.107, 6.219], [3.713, 2.496, 2.77], [1.975, 5.221, 6.418], [3.573, 7.277, 9.977], [12.832, 14.872, 10.906], [8.456, 11.049, 12.842], [12.291, 3.461, 3.996], [8.62, 0.616, 10.174], [14.924, 1.077, 13.822], [7.86, 5.735, 2.1], [7.007, 14.31, 11.631], [8.485, 3.78, 3.452], [12.198, 1.119, 7.17], [0.496, 12.546, 0.311], [2.528, 3.244, 9.767], [14.88, 8.588, 1.685], [14.286, 4.756, 3.166], [2.028, 1.754, 4.444], [13.365, 14.479, 5.644], [1.919, 3.134, 1.165], [13.94, 11.037, 10.014], [6.586, 8.126, 7.962], [9.196, 14.008, 6.585], [13.552, 12.123, 1.926], [1.077, 14.926, 0.906], [0.643, 6.726, 14.461], [10.896, 9.129, 10.935], [10.162, 1.205, 5.774], [13.778, 13.992, 13.067], [8.023, 12.711, 14.659]], "Te": [[11.362, 12.777, 5.513], [14.268, 2.028, 10.406], [9.146, 11.662, 1.872], [3.361, 13.143, 10.233], [3.368, 14.788, 14.508], [9.708, 6.056, 7.474], [5.623, 11.722, 4.66], [11.107, 8.775, 4.667], [6.764, 0.776, 7.794], [6.012, 9.063, 14.639], [13.287, 3.356, 6.406], [5.615, 11.858, 0.164], [3.097, 11.276, 12.198], [8.732, 8.999, 14.443], [9.029, 14.209, 3.135], [13.029, 2.573, 14.871], [5.292, 9.292, 9.92], [9.961, 13.554, 9.115], [0.277, 10.58, 3.602], [2.821, 8.16, 13.783], [11.911, 6.894, 8.918], [2.363, 5.701, 1.276], [8.716, 2.8, 7.328], [13.442, 9.833, 5.707], [6.312, 3.578, 10.981], [10.424, 5.364, 4.289], [0.908, 5.141, 8.879], [4.165, 6.183, 12.344], [13.114, 10.002, 0.332], [0.804, 9.921, 8.425], [5.812, 8.994, 3.987], [8.946, 10.389, 5.32], [8.203, 1.213, 14.603], [10.262, 1.583, 12.017], [14.899, 6.373, 5.15], [13.676, 0.522, 3.167], [1.715, 12.882, 6.16], [4.12, 11.448, 6.902], [3.181, 8.368, 4.035], [6.663, 4.15, 5.344], [2.419, 14.112, 3.827], [11.773, 10.306, 8.729], [9.725, 5.11, 0.345], [10.983, 11.447, 12.359], [6.881, 0.701, 2.113], [2.101, 1.2, 8.097], [14.552, 13.514, 9.422], [3.062, 7.631, 6.742], [12.946, 6.819, 2.185], [13.207, 8.201, 11.826], [2.381, 11.087, 1.412], [5.041, 1.152, 11.446], [4.305, 4.867, 3.796], [3.445, 2.593, 13.973], [5.399, 0.239, 5.477], [5.981, 4.518, 0.675], [1.711, 9.04, 10.959], [6.072, 12.832, 9.606], [0.412, 4.897, 12.569], [7.884, 6.479, 9.556], [11.774, 13.738, 14.807], [4.747, 4.351, 8.784], [8.312, 10.106, 8.004], [9.923, 4.251, 11.337]]}}, "notes_on_the_results": {"why_null": "Values of youngs_modulus_gpa, bulk_modulus_gpa and shear_modulus_gpa that aren't known to be sound are left out."}, "run_times": ["melt and quench on a learned NEP in LAMMPS, and an anneal on PET-MAD-S 1.6, of which only 4 hot melts are used here, 6 runs (97 to 102 atoms): 1,235 to 1,303 s each on 4 vCPUs (AMD EPYC).", "r²SCAN+rVV10 dynamics in the DFT code, for one of a quench's four stages, 16 runs (97 to 102 atoms): 158 to 215 s each on one H100.", "r²SCAN+rVV10 relaxation, 4 runs (97 to 102 atoms): 115 to 638 s each on 8 vCPUs (AMD EPYC, Intel Xeon).", "r²SCAN optical spectrum and HSE06 levels in the DFT code, 4 runs (97 to 102 atoms): 138 to 212 s each on 16 vCPUs (AMD EPYC, Intel Xeon).", "r²SCAN+rVV10 elastic constants in the DFT code, with the ions' moves proposed by the learned potential PET-MAD-S 1.6, 4 runs (97 to 102 atoms): 270 to 950 s each on 16 vCPUs (AMD EPYC, Intel Xeon).", "r²SCAN response to a field in the DFT code, 4 runs (97 to 102 atoms): 24 to 45 s each on one H100.", "r²SCAN+rVV10 force constants in the DFT code, along moves proposed by the learned potential PET-MAD-S 1.6, 4 runs (97 to 102 atoms): 157 to 196 s each on 16 vCPUs (AMD EPYC)."]}